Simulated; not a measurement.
{"formula": "Be3Fe4Si3O12Se", "space_group": "P2", "property": "magnetic ground state among collinear orders", "method": {"name": "r²SCAN+U (U = 2.5 eV on Fe)", "program": "dft", "known_error": "On oxides and halides with a U in our tests, it told rightly whether a magnet has a net moment or is an antiferromagnet in 158 of 184, missed measured ordered moments by 0.3 μB on average, and gave an order to 10 of 11 that really have none. Its competing phases and elements may have used any of our builds. Put on one zero, their energies agreed within 0.13 meV per atom in nine of ten, but about one magnetic run in fifty ended in another state."}, "notes": ["The moments are spins alone, and a site's is that within a sphere whose radius is about 0.4 of its atom's shortest bond.", "A label such as Fe4 counts that element's sites, in the structure's order.", "In our tests on oxides, the gap in r²SCAN with a U missed measured ones by 0.5 eV on average, and was about as often too wide as too narrow.", "With a U, an order of the d orbitals can distort a crystal far more than it really does."], "caution": "Some of these results are doubtful; see the notes after them.", "structure": {"cell": {"a": 8.254, "b": 8.272, "c": 8.267, "beta": 90.92}, "sites": [["Be", "1a", 0, 0, 0], ["Be", "1a", 0, 0.4995, 0], ["Be", "2e", 0.2501, 0.2511, 0.5014], ["Be", "2e", 0.4969, 0.7502, 0.7497], ["Fe", "2e", 0.1727, 0.93, 0.327], ["Fe", "2e", 0.1746, 0.5782, 0.6779], ["Fe", "2e", 0.3262, 0.0783, 0.8217], ["Fe", "2e", 0.3264, 0.4297, 0.1727], ["Si", "1d", 0.5, 0.4986, 0.5], ["Si", "1d", 0.5, 0.9987, 0.5], ["Si", "2e", 0.0035, 0.2506, 0.75], ["Si", "2e", 0.25, 0.7514, 0.9983], ["O", "2e", 0.0838, 0.3904, 0.1436], ["O", "2e", 0.0847, 0.1073, 0.8598], ["O", "2e", 0.1349, 0.1665, 0.3648], ["O", "2e", 0.1389, 0.6096, 0.9165], ["O", "2e", 0.1434, 0.891, 0.0855], ["O", "2e", 0.1472, 0.3348, 0.6462], ["O", "2e", 0.3526, 0.8352, 0.8541], ["O", "2e", 0.3575, 0.3902, 0.4145], ["O", "2e", 0.3606, 0.1089, 0.5832], ["O", "2e", 0.3651, 0.6663, 0.1355], ["O", "2e", 0.4157, 0.6063, 0.6404], ["O", "2e", 0.4157, 0.8899, 0.3574], ["Se", "1b", 0, 0.7529, 0.5], ["Se", "1c", 0.5, 0.2532, 0]], "relaxed_in": "r²SCAN+U (U = 2.5 eV on Fe)", "starting_structure": "a measured one from the Crystallography Open Database"}, "values": {"magnetic_order": "antiferromagnetic", "kind_of_order_is_decided_in_this_method": true, "net_moment_μB_per_formula_unit": 0.0, "site_moments_μB": {"Fe4": [3.36, -3.36], "Fe2": [3.36, -3.36], "Fe3": [3.36, -3.36], "Fe1": [3.35, -3.35], "O9": [0.03, -0.03], "O11": [0.03, -0.03], "O4": [0.03, -0.03], "O10": [0.03, -0.03], "O2": [0.03, -0.03], "O3": [0.03, -0.03]}, "list_of_orders": [{"order": "the ground state's order (spins opposed in all of the Fe1–Fe1 pairs at 4.08 Å, all of the Fe1–Fe2 pairs at 4.10 Å, none at 4.11 Å, all of the Fe2–Fe4 pairs at 4.42 Å, all of the Fe1–Fe3 pairs at 4.43 Å, none at 4.45 Å, none of the Fe2–Fe4 pairs at 4.45 Å, none of the Fe1–Fe3 pairs at 4.51 Å and all at 4.56 Å)", "energy_meV_per_magnetic_atom": -11.7}, {"order": "spins opposed in all of the Fe1–Fe1 pairs at 4.08 Å, all of the Fe1–Fe2 pairs at 4.10 Å, none at 4.11 Å, all of the Fe2–Fe4 pairs at 4.42 Å, none of the Fe1–Fe3 pairs at 4.43 Å, all at 4.45 Å, none of the Fe2–Fe4 pairs at 4.45 Å, all of the Fe1–Fe3 pairs at 4.51 Å and none at 4.56 Å", "energy_meV_per_magnetic_atom": -11.6}, {"order": "spins opposed in all of the Fe1–Fe1 pairs at 4.08 Å, all of the Fe1–Fe2 pairs at 4.10 Å, none at 4.11 Å, none of the Fe2–Fe4 pairs at 4.42 Å, all of the Fe1–Fe3 pairs at 4.43 Å, none at 4.45 Å, all of the Fe2–Fe4 pairs at 4.45 Å, none of the Fe1–Fe3 pairs at 4.51 Å and all at 4.56 Å", "energy_meV_per_magnetic_atom": -11.5}, {"order": "parallel spins", "energy_meV_per_magnetic_atom": 0}]}, "ground_state": {"method": "r²SCAN+U", "program": "dft", "energy_above_hull_meV_per_atom": 0}, "notes_on_the_results": {"notes": ["By their coarse meshes of k-points, the list's energies can be several meV off.", "The crystal's structure is within 0.1 Å of space group Ccc2.", "The crystal's relaxation began in space group P-43n with 46 atoms in the primitive cell, and didn't keep that symmetry.", "Spins are opposed in all of the Fe1–Fe1 pairs at 4.07 Å and in all of the Fe4–Fe4 pairs at 4.08 Å. The spins form alternating (100) layers, 1.3 to 2.9 Å apart.", "This is the lowest state found from 49 collinear starts. The list's distances and energies, per Fe, are from rougher runs with fewer k-points, on the structure relaxed from parallel spins. With the two compared states relaxed and with the full k-points, this state lies 12.0 meV per Fe below parallel spins. The list leaves out further states, from −11.5 up.", "The electrons with a U may settle in several states, and this is the lowest that a search found in this cell. The orbitals with a U have less symmetry than the starting structure, and the atoms were free to follow. A run that starts from free atoms' orbitals, with high parallel spins, ends instead in a metal. That lies 124 meV per atom above the lowest state that a search of the orbitals finds, with both on a starting guess that a learned potential had relaxed and DFT hadn't."]}}